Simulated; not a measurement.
{"formula": "Au2ZrAl", "space_group": "Fm-3m", "property": "optical response and colour of a metal", "method": {"name": "r²SCAN", "program": "dft", "known_error": "In our tests on 21 metals, its reflectance near 633 nm missed the measured one by 4 percentage points in the median, but by 19 to 28 in copper, TiN and AuAl₂, and in an earlier test by 38 in VN."}, "notes": ["The spectrum is that of independent particles, without local fields or spin–orbit coupling. The free electrons' damping isn't calculated, but taken as 0.1 eV. The transitions between bands are smeared by 0.1 eV, and their lifetimes, which would smooth peaks and dips, are left out.", "A reflectance is a flat surface's at normal incidence, and the colour is that of its mirror reflection in daylight. They and ε are means over polarisations. The film is free-standing and has that mean ε, and the sunlight is AM1.5G. The sphere is far smaller than the wavelength, and a value for a range is a mean over photon energy.", "r²SCAN puts the filled d bands of Au too high, so any transitions from them begin too low, in a true metal by some tenths of an eV.", "The lowest plasmon is taken as the first energy at which ε₁ rises through zero with an ε₂ under 2, or under 5 if that zero is sharp. The strongest peak of energy loss can lie far higher. Over 8 eV ε₁ often grazes zero, so the plasmon can be many eV wide, and another zero could have counted. Its energy hasn't been tested against measurement."], "values": {"unscreened_plasma_energy_of_free_electrons_eV": 5.49, "lowest_plasmon_eV": 13.04, "interband_onset_eV": null, "reflectance_percent": {"450 nm": 50, "550 nm": 55, "633 nm": 57, "650 nm": 58}, "permittivity_at_633_nm": {"ε1": -1.5, "ε2": 22}, "interband_ε2": {"0.5 eV": 12, "0.75 eV": 12, "1 eV": 16, "1.25 eV": 23, "1.5 eV": 24, "2 eV": 21, "3 eV": 12, "5 eV": 8.6}, "plasmonic_quality_−ε1/ε2_at_633_nm": 0.07, "colour_CIELAB": {"L*": 79, "a*": 1, "b*": 4, "C*": 4}, "sunlight_absorbed_by_an_opaque_piece_percent": 43, "daylight_through_a_10_nm_film_percent": 23, "absorption_of_a_small_sphere_in_water_um2_per_um3": {"400 to 700 nm": 16, "700 to 1350 nm": 5.7}, "mean_interband_ε2_from_800_to_2500_nm": 18}, "structure": {"cell": {"a": 6.61}, "sites": [["Au", "8c", 0.25, 0.25, 0.25], ["Zr", "4a", 0, 0, 0], ["Al", "4b", 0.5, 0.5, 0.5]], "relaxed_in": "r²SCAN", "starting_structure": "a calculated one from the Materials Cloud three-dimensional crystals database, as copied in the data set Massive Atomic Diversity"}, "ground_state": {"method": "r²SCAN", "program": "dft", "energy_above_hull_meV_per_atom": 39, "magnetic_order": "none"}, "notes_on_the_results": {"notes": ["The mean ε₁ first rises through zero at 1.03 eV, but with an ε₂ of 19 that is too damped to count as a plasmon. The lowest zero that is sharp, or has little loss, is the plasmon at 13.04 eV.", "Up to 8 eV, the mean ε₂ of the transitions between bands has a local peak of 27 at 1.8 eV. It is already over 1 at 0.3 eV, the lowest energy that is looked at, so no onset is given. A clear window, in which it stays under 1 just above the plasmon, is looked for only where the plasmon lies under 5 eV.", "The absorption of a small sphere of it in water has no strong, clear peak between 0.5 and 5 eV, but rises to 53 μm² per μm³ by 5 eV. The sphere's plasmon needs ε₁ near −3.5 and a small ε₂."]}, "run_times": {"this_property": ["r²SCAN single point with independent-particle optics (4 atoms, 9×9×9 k-mesh, 27 empty bands): 40 s on 4 vCPUs (AMD EPYC)."]}}